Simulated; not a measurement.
{"formula": "Hf3Zr3FeAl2", "space_group": "P-62m", "property": "altermagnetism and spin splitting", "method": {"name": "r²SCAN", "program": "dft", "known_error": "Its classing of a given order agreed with a second analysis for all 137 antiferromagnets in our tests, so it is as sure as the calculated order and structure."}, "notes": ["The values leave out spin–orbit coupling.", "The remaining notes are on the crystal's structure and ground state.", "r²SCAN puts the magnetic metals Cr, Fe and Co too low in energy beside many of their compounds, so one that has been made can seem unstable, most of all where that element is among its competing phases.", "r²SCAN can give a metal moments that are too large, or that the real one lacks, and can choose the wrong order."], "values": {"is_altermagnet": false, "largest_spin_moment_within_a_sphere_μB": 1.35}, "structure": {"cell": {"a": 7.874, "c": 3.342}, "sites": [["Hf", "3f", 0.2492, 0, 0], ["Zr", "3g", 0.6037, 0, 0.5], ["Fe", "1b", 0, 0, 0.5], ["Al", "2c", "1/3", "2/3", 0]], "relaxed_in": "r²SCAN", "starting_structure": "a calculated one from the Open Quantum Materials Database"}, "ground_state": {"method": "r²SCAN", "program": "dft", "energy_above_hull_meV_per_atom": 36, "magnetic_order": "antiferromagnetic"}, "notes_on_the_results": {"notes": ["In the calculated order, spins are parallel out to 6.68 Å, and opposed in 2/3 of the Fe–Fe pairs at 7.87 Å and in 2/3 at 8.55 Å. The real crystal's pattern can be another.", "It isn't an altermagnet, since a translation takes one spin's atoms to the other's, which makes the two spins' bands the same at every k-point. None of the orders that were searched is one."]}}